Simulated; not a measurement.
{"formula": "TlAgBiCl6", "space_group": "C2", "property": "refractive index and optical absorption", "method": {"name": "r²SCAN+rVV10 by independent particles, moved to HSE06's gap, without excitons, local fields, phonons or spin–orbit coupling", "program": "dft", "known_error": "We have no test on magnets, and in our tests on 54 other crystals with direct gaps over 1.2 eV, it missed the refractive index measured below the gap by 3% on average."}, "notes": ["The onsets share the error of HSE06's gap. We have no test on such magnets, and in our tests on 44 magnetic insulators of 3d metals HSE06 missed the measured gap by 0.7 eV on average.", "The remaining notes are on the crystal's structure and ground state.", "Without a U, the gap in r²SCAN+rVV10 of a compound with moments on an open d shell can be several times too narrow.", "r²SCAN+rVV10 can choose the wrong magnetic order, or give one to a crystal that really has none."], "caution": "Some of these results are doubtful; see the notes after them.", "values": {"refractive_index_at_long_wavelengths": 2.71, "electronic_permittivity": 7.34, "refractive_index_at_589_nm": 1.65, "refractive_index_at_589_nm_by_polarisation": {"at 39° from a": 1.29, "along b": 1.74, "at 35° from c": 1.85}, "birefringence_at_long_wavelengths": 1.112, "birefringence_at_589_nm": 0.559, "abbe_number": null, "onset_of_direct_absorption_at_1_per_μm_eV": 0.88, "onset_above_band_gap_eV": 0.02, "onset_of_direct_absorption_at_10_per_μm_eV": 0.9, "direct_absorption_at_589_nm_per_μm": 1.4, "efficiency_of_an_ideal_solar_cell_0.5_μm_thick_by_direct_absorption_percent": 26.9}, "structure": {"cell": {"a": 7.059, "b": 11.704, "c": 6.555, "beta": 93.42}, "sites": [["Tl", "2a", 0, 0, 0], ["Ag", "2b", 0, 0.327, 0.5], ["Bi", "2b", 0, 0.6662, 0.5], ["Cl", "4c", 0.1386, 0.4765, 0.7314], ["Cl", "4c", 0.1745, 0.809, 0.7548], ["Cl", "4c", 0.1767, 0.1769, 0.7098]], "relaxed_in": "r²SCAN+rVV10", "starting_structure": "a calculated one from the Alexandria database"}, "ground_state": {"method": "r²SCAN+rVV10", "program": "dft", "energy_above_hull_meV_per_atom": 64, "magnetic_order": "antiferromagnetic"}, "notes_on_the_results": {"notes": ["Every transition is moved up by 0.51 eV, which makes the least direct gap 0.88 eV, as in HSE06. The band gap in HSE06 is 0.86 eV, and without phonons nothing is absorbed between the two.", "The transition across r²SCAN+rVV10's least direct gap is weak: its Kane energy 2|p|²/m is 0.11 eV, as a mean over polarisations. No transition at that point up to 3.0 eV higher has a mean Kane energy of 1 eV. But absorption is strong just above that gap, so the transition across the least direct gap doesn't describe the edge.", "Up to 8 eV, the mean ε₂, smoothed by 0.1 eV, has 5 peaks, of which the lowest in energy and the most prominent are 13 at 1.0 eV, 1.5 at 3.5 eV, 4.7 at 5.3 eV and 5.5 at 6.5 eV.", "Light of 589 nm lies above the direct gap, so the index there is the real part of a complex one, which we haven't tested and which can change fast with the wavelength. The mean index rises by 0.1858 from 656 to 486 nm, for an Abbe number of 3.6, which doesn't count, since the crystal absorbs at or near those wavelengths.", "Sunlight (AM1.5G) offers 52.2 mA/cm² above the band gap of 0.86 eV, of which a film 500 nm thick on a mirror, with no reflection at its front, absorbs 51.3. With only the radiative loss of a perfect absorber with that gap, a film's efficiency would be 26.9%. That is as uncertain as the absorption near the edge.", "The shift exceeds the gap that it corrects, so the strength of the absorption near the edge is uncertain. Where that absorption is strong, the index is uncertain too, even at long wavelengths. In a magnet one shift for all transitions is crude, and those within an ion's own shell, which colour many such crystals, are missing. Its magnetic order, with its orbitals, has less symmetry than the given structure, and so adds to any difference between polarisations. Domains, or warmth, would average that part out. If p, d or f levels of Tl and Bi form a band edge, spin–orbit coupling mixes them, which can brighten a weak or forbidden transition, though not one that parity forbids."]}, "run_times": {"this_property": ["HSE06 single point with band energies (18 atoms, 18 k-points, bands at 10 k-points, spin-polarised): 76 s on 32 vCPUs (Intel Xeon).", "PBEsol+U single point (18 atoms, 9 k-points, spin-polarised): 15 s on 4 vCPUs (AMD EPYC).", "HSE06 single point (18 atoms, 18 k-points, spin-polarised): 24 s on 32 vCPUs (AMD EPYC).", "r²SCAN+rVV10 single point with independent-particle optics (18 atoms, 80 k-points, 40-point k-mesh for the optics, 184 bands, k·p interpolation between the k-points, spin-polarised): 85 s on 16 vCPUs (AMD EPYC).", "r²SCAN+rVV10 single point with independent-particle optics (18 atoms, 80 k-points, 1 k-point for the optics, 24 empty bands, spin-polarised): 57 s on 16 vCPUs (AMD EPYC).", "Together these used 92 vCPU-minutes."]}}